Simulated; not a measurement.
{"formula": "C21H15FO", "space_group": "C2", "property": "refractive index and optical absorption", "method": {"name": "r²SCAN+rVV10 by independent particles, moved to HSE06's gap, without excitons, local fields, phonons or spin–orbit coupling", "program": "dft", "known_error": "In our tests on three crystals of molecules or rare-gas atoms the refractive index was 6 to 9% too high, partly because their relaxed cells are denser than the measured ones."}, "notes": ["Local fields, which are strong in a molecule or a molecular ion, would lower the index most along its bonds, and can halve the birefringence, though they hardly changed a carbonate's.", "The onsets rest on HSE06's gap, which is too narrow in such crystals, and leave out excitons, which lower a real edge and so take back much of that error, or reverse it. In our two tests, that gap lay 0.3 and 0.4 eV above the measured edge of absorption.", "Coordinates of k are in the reciprocal axes of the conventional cell.", "The remaining notes are on the crystal's structure and ground state.", "In a crystal of molecules, the gap in r²SCAN+rVV10 was typically 35 to 45% narrower than by G₀W₀ in our tests."], "structure": {"cell": {"a": 27.5, "b": 5.202, "c": 10.883, "beta": 109.72}, "sites": [["C", "4c", 0.0427, -0.0208, 0.2211], ["C", "4c", 0.0505, 0.3936, 0.6639], ["C", "4c", 0.0505, 0.4843, 0.784], ["C", "4c", 0.0569, 0.8938, 0.35], ["C", "4c", 0.0766, 0.1302, 0.1834], ["C", "4c", 0.0789, 0.7033, 0.8376], ["C", "4c", 0.0781, 0.5223, 0.5969], ["C", "4c", 0.1055, 0.9585, 0.4365], ["C", "4c", 0.1067, 0.8316, 0.7714], ["C", "4c", 0.1065, 0.744, 0.6494], ["C", "4c", 0.1245, 0.2067, 0.2683], ["C", "4c", 0.1324, 0.8913, 0.5744], ["C", "4c", 0.1379, 0.1176, 0.3946], ["C", "4c", 0.1806, 1, 0.6153], ["C", "4c", 0.1862, 0.1704, 0.5072], ["C", "4c", 0.1875, 0.4095, 0.0406], ["C", "4c", 0.1927, 0.6249, 0.1196], ["C", "4c", 0.2241, 0.9709, 0.7361], ["C", "4c", 0.2264, 0.2253, 0.0729], ["C", "4c", 0.2301, 0.7547, 0.8172], ["C", "4c", 0.2361, 0.6549, 0.23], ["H", "4c", 0.0056, 0.9297, 0.1502], ["H", "4c", 0.0285, 0.3855, 0.8355], ["H", "4c", 0.03, 0.777, 0.3794], ["H", "4c", 0.0289, 0.2215, 0.6224], ["H", "4c", 0.0792, 0.7745, 0.9316], ["H", "4c", 0.078, 0.4495, 0.5034], ["H", "4c", 0.1283, 1.0038, 0.8124], ["H", "4c", 0.1498, 0.3275, 0.2355], ["H", "4c", 0.1534, 0.3857, 0.955], ["H", "4c", 0.1629, 0.7714, 0.0961], ["H", "4c", 0.1859, 0.3729, 0.5369], ["H", "4c", 0.2007, 0.6063, 0.7929], ["H", "4c", 0.2229, 0.0568, 0.0122], ["H", "4c", 0.2389, 0.8245, 0.2896], ["H", "4c", 0.2497, 0.2904, 0.4861], ["O", "4c", 0.232, 0.1251, 0.4773], ["F", "4c", 0.0623, 0.2081, 0.0574]], "relaxed_in": "r²SCAN+rVV10", "starting_structure": "a measured one from the Crystallography Open Database"}, "values": {"refractive_index_at_long_wavelengths": 1.87, "electronic_permittivity": 3.51, "refractive_index_at_589_nm": 1.98, "refractive_index_at_589_nm_by_polarisation": {"along b": 1.8, "at 33° from c": 1.85, "at 53° from a": 2.26}, "birefringence_at_long_wavelengths": 0.309, "birefringence_at_589_nm": 0.458, "abbe_number": 8.3, "onset_of_direct_absorption_at_1_per_μm_eV": 3.15, "onset_above_band_gap_eV": 0.03, "onset_of_direct_absorption_at_10_per_μm_eV": 3.2, "direct_absorption_at_589_nm_per_μm": 0, "efficiency_of_an_ideal_solar_cell_0.5_μm_thick_by_direct_absorption_percent": 2.3}, "ground_state": {"method": "r²SCAN+rVV10", "program": "dft", "energy_above_hull_meV_per_atom": 203, "magnetic_order": "none"}, "notes_on_the_results": {"notes": ["Every transition is moved up by 0.65 eV, which makes the least direct gap 3.15 eV, as in HSE06. The band gap in HSE06 is 3.13 eV, and without phonons nothing is absorbed between the two.", "The transition across r²SCAN+rVV10's least direct gap, at the zone-boundary point k = (0, 0, 0.5), is allowed: its Kane energy 2|p|²/m is 1.02 eV, as a mean over polarisations.", "Some polarisation reaches 1 per μm at 3.15 eV, and at 3.28 eV all of them do, a spread of 0.13 eV. The first polarisation lies at 48° from a and the last at 27° from c, 89° apart.", "Up to 10 eV, the mean ε₂, smoothed by 0.1 eV, has peaks of 4.8 at 3.3 eV, 3.7 at 4.6 eV, 4.6 at 6.1 eV and 0.81 at 7.8 eV.", "Sunlight (AM1.5G) offers 1.3 mA/cm² above the band gap of 3.13 eV, of which a film 500 nm thick on a mirror, with no reflection at its front, absorbs 0.9. With only the radiative loss of a perfect absorber with that gap, a film's efficiency would be 2.3%.", "The remaining notes are on the crystal's structure and ground state.", "Its volume ends 6% smaller than in the measured structure from which it began. The calculation leaves out thermal and zero-point expansion."]}, "run_times": {"this_property": ["HSE06 single point with band energies (76 atoms, 15 k-points, bands at 6 k-points): 58 s on 32 vCPUs (Intel Xeon).", "r²SCAN+rVV10 single point with independent-particle optics (76 atoms, 36 k-points, 292 bands, k·p interpolation between the k-points): 1.9 min on 16 vCPUs (Intel Xeon).", "r²SCAN+rVV10 single point with independent-particle optics (76 atoms, 36 k-points, 1 k-point for the optics, 105 empty bands): 2.5 min on 16 vCPUs (Intel Xeon).", "Together these used 1.7 vCPU-hours."]}}